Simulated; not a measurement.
{"formula": "C10H8N2S2", "space_group": "P2_1/c", "property": "effective masses", "method": {"name": "r²SCAN+rVV10 without spin–orbit coupling or phonons, as the bare bands' conductivity masses, averaged over each edge's carriers at 300 K", "program": "The DFT code and BoltzTraP2 26.3.1", "known_error": "We have no test on crystals of molecules, whose masses depend strongly on the functional, and whose real carriers often hop as small polarons."}, "notes": ["A carrier's mass is the harmonic mean over directions.", "The distance to the next band is the least at one k-point, among the states within 0.1 eV of the edge.", "Coordinates of k are in the reciprocal axes of the conventional cell.", "The remaining notes are on the crystal's structure and ground state.", "In a crystal of molecules, the gap in r²SCAN+rVV10 was typically 35 to 45% narrower than by G₀W₀ in our tests."], "caution": "The crystal's structure or ground state is in some doubt; see the notes after the results.", "values": {"electron_mass_mₑ": 2.0, "electron_masses_by_direction_mₑ": {"at 13° from a": 1.1, "along b": 2.5, "at 13° from the normal to the ab plane": 5.6}, "electron_density_of_states_mass_mₑ": 3.5, "effective_density_of_conduction_states_at_300_K_per_cm3": 1.7e+20, "conduction_bottom_at": "zone-boundary point k = (0, 0.5, 0.5)", "distance_to_the_next_conduction_band_eV": 0.0, "hole_mass_mₑ": 1.7, "hole_masses_by_direction_mₑ": {"at 12° from a": 1.0, "along b": 2.4, "at 12° from the normal to the ab plane": 2.6}, "hole_density_of_states_mass_mₑ": 3.0, "effective_density_of_valence_states_at_300_K_per_cm3": 1.3e+20, "valence_top_at": "zone-boundary point k = (0.5, 0.5, −0.5)", "distance_to_the_next_valence_band_eV": 0.0}, "structure": {"cell": {"a": 8.197, "b": 6.491, "c": 9.353, "beta": 112.56}, "sites": [["C", "4e", 0.0345, 0.2073, 0.4641], ["C", "4e", 0.0864, 0.6674, 0.9676], ["C", "4e", 0.1182, 0.0382, 0.4324], ["C", "4e", 0.2865, 0.7354, 0.8688], ["C", "4e", 0.4088, 0.6455, 0.3172], ["H", "4e", 0.0616, 0.1365, 0.9383], ["H", "4e", 0.36, 0.488, 0.2904], ["H", "4e", 0.4186, 0.7145, 0.2146], ["H", "4e", 0.4581, 0.1405, 0.0921], ["N", "4e", 0.1845, 0.6843, 0.4307], ["S", "4e", 0.2721, 0.0335, 0.3474]], "relaxed_in": "r²SCAN+rVV10", "starting_structure": "a measured one from the Crystallography Open Database"}, "ground_state": {"method": "r²SCAN+rVV10", "program": "dft", "energy_above_hull_meV_per_atom": 184, "magnetic_order": "none"}, "notes_on_the_results": {"notes": ["Two bands meet at the conduction bottom, to within 5 meV.", "Two bands meet at the valence top, to within 5 meV.", "The remaining notes are on the crystal's structure and ground state.", "Its cell's c ends 7% shorter than in the measured structure from which it began. The calculation leaves out thermal and zero-point expansion."]}, "run_times": {"this_property": ["r²SCAN+rVV10 single point with band energies, 5 runs (44 atoms, 24 k-points): from 19 s (bands at 40 k-points) to 60 s (bands at 320 k-points) on 16 vCPUs, summing to 3.0 min.", "BoltzTraP2, band interpolation and Boltzmann transport (44 atoms, 6 bands, 537 irreducible k-points): 5 s on 4 vCPUs (AMD EPYC).", "Together these used 49 vCPU-minutes."]}}